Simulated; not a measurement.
{"formula": "Ba2Mg3Ga2", "space_group": "C2/m", "property": "magnetic ground state among collinear orders", "method": {"name": "r²SCAN", "program": "dft", "known_error": "On metals with no moment on V to Ni or in an f shell in our tests, it told rightly whether a magnet has a net moment or is an antiferromagnet in 4 of 7, gave moments to 7 of 18 that have no magnetic order, and made weak magnets' moments several times too large. Its competing phases and elements may have used any of our builds. Put on one zero, their energies agreed within 0.13 meV per atom in nine of ten, but about one magnetic run in fifty ended in another state."}, "notes": ["The moments are spins alone, and a site's is that within a sphere whose radius is about 0.4 of its atom's shortest bond.", "A label such as Mg1 counts that element's sites, in the structure's order.", "The polarisation is averaged over about 0.1 eV."], "caution": "Some of these results are doubtful; see the notes after them.", "values": {"magnetic_order": "ferromagnetic", "kind_of_order_is_decided_in_this_method": false, "net_moment_μB_per_formula_unit": 0.4, "magnetisation_T": 0.022, "site_moments_μB": {"Ba": 0.04, "Mg1": 0.05}, "spin_polarisation_at_fermi_level_percent": 16, "list_of_orders": [{"order": "parallel spins", "energy_meV_per_magnetic_atom": 0}, {"order": "no moments", "energy_meV_per_magnetic_atom": 9.7}]}, "structure": {"cell": {"a": 12.585, "b": 4.635, "c": 8.263, "beta": 120.14}, "sites": [["Ba", "4i", 0.3674, 0, 0.2308], ["Mg", "2a", 0, 0, 0], ["Mg", "4i", 0.1495, 0, 0.4243], ["Ga", "4i", 0.3556, 0, 0.7937]], "relaxed_in": "r²SCAN", "starting_structure": "a calculated one from the Alexandria database"}, "ground_state": {"method": "r²SCAN", "program": "dft", "energy_above_hull_meV_per_atom": 60}, "notes_on_the_results": {"notes": ["By their coarse meshes of k-points, the list's energies can be several meV off.", "The magnetic order is undecided, since a rougher run with opposed spins, which are slight within the atomic spheres, ended near or below parallel spins and wasn't followed up. The values are for the lowest of the other states. DFT often gives a metal weak moments that the real one lacks, so this one's may not be real.", "No state is clearly lower than this one, of those found from seven collinear starts. The list's distances and energies, per magnetic atom, are from rougher runs with fewer k-points, on the structure relaxed from parallel spins. With the two compared states relaxed and with the full k-points, the best other state lies 8.0 meV per magnetic atom higher. One rougher run, whose opposed spins are slight within the atomic spheres, ended 2.4 meV per magnetic atom above parallel spins, and isn't counted among the other states. So parallel spins may lead by less or not at all. The atoms that count as magnetic here are all of the Ba and 1/3 of the Mg."]}}